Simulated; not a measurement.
{"film": "amorphous Ga₂O₃", "defect": "an oxygen vacancy", "method": "Plane-wave PAW DFT in VASP 6.6.1, with the potentials In_d, Ga_d_GW, Zn, O and H, at 450 eV, in a periodic amorphous cell of about 72 metal atoms, made self-consistent at the one k-point (¼, ¼, ¼). Each run begins with a rough one in PBEsol, which in a charged cell gives a BRMIX warning, as it starts from neutral atoms. Every run is a single point at a structure that r²SCAN relaxed in our DFT code, in a cell that a learned potential had quenched. A defect's structure is a minimum from a search about one site. It needn't be the lowest there, nor its charge the stable one. The cell has one defect for about 100 O, and a uniform background cancels any charge. Its O are matched to the perfect film's by the least movement, which also names any vacant site, and a distance from the defect is from the nearest of that site and its H. The O K edge is the absorption of X-rays by one O's 1s electron, in the dipole approximation, as the mean of three polarisations. The cell is made self-consistent, without spin, with a whole 1s electron or half of one taken from that O and from the cell, in the meta-GGA r²SCAN or LAK. With that density held, the empty levels are found at four special k-points. A line's energy is its level, plus the cost in total energy of the whole hole in the same functional, plus one constant for each method, which puts crystalline ZnO's highest peak at 537.6 eV, the median of seven published spectra, which span 1.1 eV. Lines are Gaussians, 1 eV wide at half height, and there are no vibrations or excitations of a second electron. Everything is for 528 to 548 eV. The edge is where the cross-section first reaches 0.25 Mb, the mean energy is weighted by it, and a peak is a maximum that stands out by 3% of the highest. An initial-state shift is the depth of r²SCAN's 1s level with no hole, less the mean in the perfect cell. For that, the levels of the half of the atoms that lie furthest from the defect are aligned with the perfect cell's. The O is the hydroxyl's, or at a vacancy the one within 4 Å whose level the vacancy changes most, up or down. It's compared with the O at the same site of the perfect film. A film's spectrum would be the mean over all its O. In, Ga and Zn count as bonded to O within 2.65, 2.35 and 2.5 Å, and to H within 2.45, 2.2 and 2.25, and H to O within 1.3.", "film's_making": "The film is modelled by 8 cubic, periodic and stoichiometric cells of 180 atoms, with no surface and no hydrogen of their own. A learned potential cooled each from a melt, at 10 K/ps from 1,900 to 700 K, at no pressure. r²SCAN relaxed the cells to zero pressure, though a cube keeps a shear stress of about 1 GPa, and aged them: it put a vacancy (neutral, and +2) or a proton at each O, or a hydride beside each metal atom, relaxed, undid that and relaxed again, and kept any form that was over 0.04 eV lower with no O–O or metal–metal bond. A wider search can still find lower ones. A sputtered or ALD film isn't made so, and its structure may differ.", "known_errors": "At three sites in r²SCAN with a whole hole, a 3×3×3 mesh in place of the four k-points changed the cross-section by 1% on average, and moved the edge and peaks by at most 0.1 eV, though a faint peak can come or go. No larger cell was tried, and no second code has repeated a spectrum.", "lab_check": "Six measured peaks of crystalline β-Ga₂O₃, In₂O₃ and Mg(OH)₂ were compared with our nearest ones. On the scale that we had fixed beforehand, from the highest peaks of ZnO and MgO, r²SCAN's with a whole hole were 1.0 eV off on average, or 30% of the peaks' spacing, which misses our bar of 15%. That matched different peaks of MgO, so after seeing the spectra we set the scale here on ZnO alone. On it the miss is 0.5 eV (15%) with a whole hole in either functional, which is no fresh test. Half a hole does as well on the oxides, but gives no separate first peak in the hydroxide. The heights weren't checked, and we found no measured spectrum of a film like these or of a defect.", "series": "O K edges: oxygen vacancies in amorphous Ga₂O₃", "cell": {"name": "cell 8, site 83", "atoms_with_no_defect": "Ga72 O108", "side_Å": 12.96, "film's_density_g/cm³": 5.26}, "charge": "0", "metals_about_the_vacant_site_in_the_perfect_film": "Ga3", "atoms_within_4_Å_of_the_defect_or_described_below,_by_their_numbers_in_this_cell,_xyz_in_Å": "the vacant site: 0.00 0.00 0.00; Ga 10: 0.65 0.81 0.94; Ga 55: 0.66 0.18 -1.40; O 159: -0.21 -0.57 2.07; Ga 59: -1.11 -1.75 0.97; O 100: -0.45 2.27 1.36; O 81: 0.17 -2.71 0.04; O 148: 2.06 -1.12 -1.37; O 142: -0.54 -0.54 -2.67; O 146: -2.66 -0.91 0.38; O 162: 2.58 0.87 1.07; O 173: 0.40 1.79 -2.37; Ga 23: 2.02 -2.38 -0.02; Ga 4: -2.13 2.82 0.69; Ga 19: -3.34 -0.38 -1.32; O 93: -2.75 1.14 -2.07; Ga 67: -1.24 1.33 -3.18; O 161: 2.93 1.83 -1.76; O 129: 3.03 -2.03 1.45; Ga 71: -0.90 -0.57 3.78", "O": "atom 159", "is": "the most changed O within 4 Å", "neighbours_(and_how_many_O_each_metal_has)": "Ga at 1.84 Å (4 O), Ga at 1.86 Å (4 O), Ga at 1.98 Å (3 O)", "from_the_defect_Å": 2.16, "in_the_perfect_film": "Ga at 1.79 Å (4 O), Ga at 1.86 Å (5 O), Ga at 1.95 Å (5 O)", "moved_from_there_Å": 0.28, "initial-state_shift_in_r²SCAN_eV": 0.86, "of_which_the_change_from_the_perfect_film_eV": 0.73, "absorption_in_the_perfect_film": {"cross-section_in_Mb_at_every_0.5_eV_from_528_eV": {"r²SCAN, whole hole": "0.00 0.00 0.00 0.00 0.00 0.00 0.00 0.01 0.03 0.10 0.27 0.57 0.86 0.98 0.90 0.87 1.05 1.14 1.03 0.90 0.80 0.75 0.66 0.62 0.63 0.61 0.57 0.48 0.44 0.42 0.40 0.37 0.37 0.37 0.39 0.39 0.39 0.41 0.39 0.33 0.31", "r²SCAN, half a hole": "0.00 0.00 0.00 0.00 0.00 0.00 0.00 0.01 0.04 0.11 0.22 0.40 0.62 0.75 0.77 0.81 0.95 1.15 1.22 1.13 1.07 1.00 0.87 0.82 0.81 0.80 0.72 0.65 0.62 0.57 0.51 0.48 0.47 0.47 0.46 0.44 0.45 0.47 0.41 0.37 0.38", "LAK, whole hole": "0.00 0.00 0.00 0.00 0.00 0.00 0.00 0.01 0.05 0.13 0.31 0.60 0.84 0.93 0.88 0.92 1.10 1.11 0.96 0.84 0.78 0.71 0.58 0.55 0.57 0.59 0.55 0.46 0.42 0.42 0.40 0.38 0.37 0.37 0.39 0.38 0.39 0.40 0.37 0.32 0.31"}, "peaks_in_eV_(and_Mb)": {"r²SCAN, whole hole": "534.5 (0.98), 536.4 (1.15), 546.6 (0.41)", "r²SCAN, half a hole": "536.9 (1.22)", "LAK, whole hole": "534.5 (0.93), 536.2 (1.14), 540.5 (0.59)"}, "edge_eV": {"r²SCAN, whole hole": 532.95, "r²SCAN, half a hole": 533.09, "LAK, whole hole": 532.87}, "mean_energy_eV": {"r²SCAN, whole hole": 539.03, "r²SCAN, half a hole": 539.51, "LAK, whole hole": 538.98}}, "absorption_with_the_defect": {"cross-section_in_Mb_at_every_0.5_eV_from_528_eV": {"r²SCAN, whole hole": "0.00 0.00 0.00 0.00 0.00 0.00 0.00 0.01 0.06 0.22 0.37 0.71 1.19 1.42 1.26 1.00 0.83 0.78 0.74 0.74 0.80 0.77 0.72 0.66 0.54 0.45 0.40 0.36 0.36 0.39 0.39 0.36 0.34 0.35 0.38 0.42 0.42 0.40 0.44 0.47 0.44", "r²SCAN, half a hole": "0.00 0.00 0.00 0.00 0.00 0.00 0.00 0.01 0.07 0.18 0.31 0.51 0.82 1.20 1.28 1.14 1.04 1.00 0.94 0.98 1.04 1.04 0.98 0.83 0.69 0.60 0.51 0.46 0.49 0.51 0.48 0.44 0.43 0.44 0.47 0.47 0.44 0.46 0.50 0.51 0.51", "LAK, whole hole": "0.00 0.00 0.00 0.00 0.00 0.00 0.00 0.01 0.09 0.24 0.39 0.77 1.18 1.35 1.19 0.95 0.84 0.81 0.74 0.70 0.74 0.73 0.69 0.59 0.48 0.42 0.39 0.36 0.35 0.37 0.38 0.35 0.33 0.35 0.39 0.42 0.42 0.40 0.44 0.46 0.43"}, "peaks_in_eV_(and_Mb)": {"r²SCAN, whole hole": "534.5 (1.42), 538.1 (0.80), 542.7 (0.39)", "r²SCAN, half a hole": "534.8 (1.30), 538.1 (1.05), 542.4 (0.51)", "LAK, whole hole": "534.5 (1.35), 538.2 (0.74)"}, "edge_eV": {"r²SCAN, whole hole": 532.61, "r²SCAN, half a hole": 532.78, "LAK, whole hole": 532.56}, "mean_energy_eV": {"r²SCAN, whole hole": 538.79, "r²SCAN, half a hole": 539.16, "LAK, whole hole": 538.76}}, "change_from_the_perfect_film_eV": {"edge": {"r²SCAN, whole hole": -0.34, "r²SCAN, half a hole": -0.31, "LAK, whole hole": -0.31}, "mean energy": {"r²SCAN, whole hole": -0.24, "r²SCAN, half a hole": -0.34, "LAK, whole hole": -0.22}}, "run_times": ["r²SCAN ground state, with core levels and field gradients, in VASP, 2 runs (179 to 180 atoms): 566 to 736 s each on 16 vCPUs (AMD EPYC).", "r²SCAN single point with a core hole, and its absorption at that density, in VASP, 2 runs (179 to 180 atoms): 2,561 to 2,663 s each on 16 vCPUs (AMD EPYC).", "r²SCAN single point with half a core hole, and its absorption at that density, in VASP, 2 runs (179 to 180 atoms): 2,440 to 2,533 s each on 16 vCPUs (AMD EPYC).", "LAK single point with a core hole, and its absorption at that density, in VASP, 2 runs (179 to 180 atoms): 2,653 to 3,008 s each on 16 vCPUs (AMD EPYC).", "LAK ground state, with core levels and field gradients, in VASP, 2 runs (179 to 180 atoms): 647 to 688 s each on 16 vCPUs (AMD EPYC, Intel Xeon)."]}